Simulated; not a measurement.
{"formula": "Li2CeCoO4", "space_group": "I-42m", "property": "refractive index and optical absorption", "method": {"name": "r²SCAN+U by independent particles, moved to HSE06's gap, without excitons, local fields, phonons or spin–orbit coupling", "program": "dft", "known_error": "We have no test on magnets, and in our tests on 54 other crystals with direct gaps over 1.2 eV, it missed the refractive index measured below the gap by 3% on average."}, "notes": ["In a magnet one shift for all transitions is crude, and those within an ion's own shell, which colour many such crystals, are missing. r²SCAN+U misplaces the f levels of Ce, so the transitions from or to them are unreliable.", "The onsets share the error of HSE06's gap. In our tests on 44 magnetic insulators of 3d metals, HSE06 missed the measured gap, mostly an edge of absorption, by 0.7 eV on average, and was usually too wide.", "The remaining notes are on the crystal's structure and ground state.", "In our tests on oxides, the gap in r²SCAN with a U missed measured ones by 0.5 eV on average, and was about as often too wide as too narrow.", "r²SCAN+U can choose the wrong magnetic order, or give one to a crystal that really has none."], "caution": "The crystal's structure or ground state is in some doubt; see the notes after the results.", "structure": {"cell": {"a": 5.212, "c": 6.451}, "sites": [["Li", "4d", 0, 0.5, 0.25], ["Ce", "2a", 0, 0, 0], ["Co", "2b", 0, 0, 0.5], ["O", "8i", 0.2327, 0.2327, 0.349]], "relaxed_in": "r²SCAN+U (U = 1 eV on Ce and 2.3 eV on Co)", "starting_structure": "a calculated one from the Alexandria database"}, "values": {"refractive_index_at_long_wavelengths": 2.23, "electronic_permittivity": 4.99, "refractive_index_at_589_nm": 2.47, "refractive_index_at_589_nm_by_polarisation": {"across c": 2.47, "along c": 2.46}, "birefringence_at_long_wavelengths": 0.02, "birefringence_at_589_nm": 0.006, "abbe_number": null, "onset_of_direct_absorption_at_1_per_μm_eV": 2.62, "onset_above_band_gap_eV": 0.16, "onset_of_direct_absorption_at_10_per_μm_eV": 2.69, "direct_absorption_at_589_nm_per_μm": 0, "efficiency_of_an_ideal_solar_cell_0.5_μm_thick_by_direct_absorption_percent": 10.5}, "ground_state": {"method": "r²SCAN+U", "program": "dft", "energy_above_hull_meV_per_atom": 82, "magnetic_order": "antiferromagnetic"}, "notes_on_the_results": {"notes": ["Every transition is moved up by 1.04 eV, which makes the least direct gap 2.51 eV, as in HSE06. The band gap in HSE06 is 2.46 eV, and without phonons nothing is absorbed between the two.", "The transition across r²SCAN+U's least direct gap is forbidden or nearly so: its Kane energy 2|p|²/m is under 0.01 eV. No transition at that point up to 3.0 eV higher has a mean Kane energy of 1 eV.", "The polarisations' onsets lie close together: their spread, from where one reaches 1 per μm to where all do, is 0.04 eV.", "Up to 10 eV, the mean ε₂, smoothed by 0.1 eV, has peaks of 4.8 at 2.8 eV, 4.1 at 3.8 eV and 3.6 at 7.8 eV.", "The mean index rises by 0.4391 from 656 to 486 nm, for an Abbe number of 3.3, which doesn't count, since the crystal absorbs at or near those wavelengths.", "Sunlight (AM1.5G) offers 6.7 mA/cm² above the band gap of 2.46 eV, of which a film 500 nm thick on a mirror, with no reflection at its front, absorbs 5.3 by direct transitions. With only the radiative loss of a perfect absorber with that gap, a film's efficiency would be 10.5%.", "The remaining notes are on the crystal's structure and ground state.", "The lowest calculated mixture of competing phases rests on the fitted energy of Co, with which that metal's compounds are usually off by 0.1 eV for each of its atoms, and seldom by over 0.3. Alloys and other metal-rich compounds of Co are left out in r²SCAN+U, and one of them might lower the mixture."]}, "run_times": {"this_property": ["HSE06 single point with band energies (16 atoms, 54 k-points, bands at 7 k-points, spin-polarised): 2.9 min on 16 vCPUs (AMD EPYC).", "r²SCAN+U single point with independent-particle optics, 2 runs (16 atoms, 216 k-points, spin-polarised): 54 s (1 k-point for the optics, 55 empty bands) and 20 min (76 empty bands, k·p interpolation between the k-points) on 4 vCPUs (Intel Xeon).", "Together these used 2.2 vCPU-hours."]}}